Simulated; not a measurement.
{"formula": "Cs2LaGdO4", "space_group": "P-3m1", "property": "effective masses", "method": {"name": "r²SCAN without spin–orbit coupling or phonons, as the bare bands' conductivity masses, averaged over each edge's carriers at 300 K", "program": "The DFT code and BoltzTraP2 26.3.1", "known_error": "We have no test on magnets or on bands as narrow as its holes', whose masses depend strongly on the functional, and whose real carriers often hop as small polarons."}, "notes": ["A carrier's mass is the harmonic mean over directions.", "The distance to the next band is the least at one k-point, among the states within 0.1 eV of the edge.", "The masses are averaged over magnetic domains.", "Spin–orbit coupling on its heavy atoms can change the masses markedly.", "The moments are held in their order, which a real crystal may have lost at 300 K. Another order, even of nearly the same energy, can halve or double a heavy mass.", "Values are capped at 50 mₑ. A heavier mass is only rough, and the interpolation's noise can make it far too light.", "The remaining notes are on the crystal's structure and ground state.", "The gap in r²SCAN is typically 20 to 30% too narrow, by our tests.", "r²SCAN can choose the wrong magnetic order, or give one to a crystal that really has none."], "structure": {"cell": {"a": 3.678, "c": 13.742}, "sites": [["Cs", "2d", "1/3", "2/3", 0.2538], ["La", "1a", 0, 0, 0], ["Gd", "1b", 0, 0, 0.5], ["O", "2d", "1/3", "2/3", 0.5808], ["O", "2d", "1/3", "2/3", 0.9114]], "relaxed_in": "r²SCAN", "starting_structure": "a calculated one from the Open Quantum Materials Database"}, "values": {"electron_mass_mₑ": 0.58, "electron_masses_by_direction_mₑ": {"in the ab plane": 0.48, "along c": 0.97}, "electron_density_of_states_mass_mₑ": 1.3, "effective_density_of_conduction_states_at_300_K_per_cm3": 3.6e+19, "distance_to_the_next_conduction_band_of_its_spin_eV": 0.05, "hole_mass_mₑ": 16, "hole_masses_by_direction_mₑ": {"in the ab plane": 12, "along c": "over 50"}, "hole_density_of_states_mass_mₑ": 12, "effective_density_of_valence_states_at_300_K_per_cm3": 1e+21, "distance_to_the_next_valence_band_of_its_spin_eV": 0.03}, "ground_state": {"method": "r²SCAN", "program": "dft", "energy_above_hull_meV_per_atom": 16, "magnetic_order": "antiferromagnetic"}, "notes_on_the_results": {"notes": ["Holes: 11.5 mₑ in the ab plane and 62 along c, with a harmonic mean of 15.8. Their density-of-states mass, with all bands and valleys, is 11.9 mₑ. At the edge's own wavevector, the next band of its spin lies 0.25 eV lower. Among the states within 0.1 eV of the edge, that vertical distance falls to about 0.03 eV.", "The magnetic cell is twice as large as the crystal's primitive cell. That folds the bands, so the next band can be the same one, brought from another wavevector."]}, "run_times": {"this_property": ["r²SCAN single point with band energies, 7 runs (16 atoms, 144 k-points, spin-polarised): from 9 s (bands at 1 k-point) to 1.7 min (bands at 320 k-points) on 16 vCPUs, summing to 5.5 min.", "BoltzTraP2, band interpolation and Boltzmann transport (16 atoms, 26 bands, 710 irreducible k-points): 41 s on 4 vCPUs (Intel Xeon).", "Together these used 91 vCPU-minutes."]}}